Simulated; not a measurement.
{"formula": "Au12In3Sn", "space_group": "Pmm2", "property": "Mössbauer parameters", "of": {"nucleus": "119Sn"}, "method": {"name": "r²SCAN", "program": "dft", "known_error": "In our tests its isomer shifts missed 27 measured ones by 0.12 mm/s on average, and its splittings were typically a quarter off, and too large for tin(II)."}, "notes": ["The parameters are for atoms at rest. Velocities are for the γ ray of 23.87 keV. The splitting has the sign of eQVzz, for the excited level's tabulated quadrupole moment Q of −132 mb (Stone, IAEA, INDC(NDS)-0833, 2021).", "The isomer shift is against CaSnO₃ or SnO₂, from the density at the nucleus by a straight line that is fitted to the measured shifts of 27 sites. How well it ranks similar crystals hasn't been tested.", "Spin–orbit coupling is left out, which can move the gradients at and beside Au, In and Sn. In our tests it moved some heavy elements' by next to nothing, and Bi's in Bi₂Se₃ by over half."], "values": {"sites": {"Sn": {"isomer_shift_mm_per_s": 2.33, "quadrupole_splitting_mm_per_s": 0.39, "Vzz_1e21_V_per_m2": -4.72, "asymmetry": 0.12, "Vzz_axis": "along a"}}}, "structure": {"cell": {"a": 4.721, "b": 12.249, "c": 5.134}, "sites": [["Au", "1a", 0, 0, -0.0189], ["Au", "1b", 0, 0.5, 0], ["Au", "2g", 0, 0.1229, 0.4866], ["Au", "2g", 0, 0.3719, 0.4953], ["Au", "2h", 0.5, 0.1238, 0.1581], ["Au", "2h", 0.5, 0.2461, 0.6661], ["Au", "2h", 0.5, 0.3703, 0.1636], ["In", "1c", 0.5, 0, 0.6506], ["In", "2g", 0, 0.2494, 0.9971], ["Sn", "1d", 0.5, 0.5, 0.655]], "relaxed_in": "r²SCAN", "starting_structure": "a calculated one from the Materials Project"}, "ground_state": {"method": "r²SCAN", "program": "dft", "energy_above_hull_meV_per_atom": 17, "magnetic_order": "none"}, "notes_on_the_results": {"notes": ["At Sn, a coarser mesh of k-points changes the quadrupole splitting by 0.02 mm/s.", "By Löwdin's projections, Sn's valence shell holds 1.71 s and 2.89 p electrons, of which the p orbital along the axis of Vzz holds 1.00 electrons, and the two across it 0.95 each on average. These counts move charge from anions to cations, so they compare only between sites with like neighbours, and to about 0.03 electron. In our tests an imbalance of under 0.2 electron followed the gradient poorly. In a few test crystals an s electron was worth about +3.6 mm/s of shift, and a p electron −0.4."]}, "run_times": {"this_property": ["r²SCAN single point with electric field gradients, 2 runs (16 atoms): 43 s (294 k-points) and 78 s (648 k-points) on 16 vCPUs (Intel Xeon).", "r²SCAN single point (16 atoms, 294 k-points): 24 s on 16 vCPUs (AMD EPYC).", "Together these used 39 vCPU-minutes."]}}